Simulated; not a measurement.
{"formula": "Ca0.75Sc0.25Cu2Si2", "space_group": "I4/mmm", "property": "random alloy", "of": {"alloy": "Ca1-xScxCu2Si2", "x": 0.25}, "method": {"name": "r²SCAN on a special quasirandom cell of 80 atoms, at 0 K and without the entropy of mixing", "program": "The DFT code, and icet 4.0 for the arrangement", "known_error": "We have no test on such alloys, and in our tests on eight alloys of two metals, the mixing energy missed the measured or fitted one by 17 meV per atom on average, and by 48 in Cu–Au."}, "notes": ["In our tests two codes' mixing energies differed by up to 1.3 meV per atom, which here would be 0.03 eV in the interaction parameter.", "Neither end member was found to have moments, and the cell was calculated without spin.", "The cell holds only 4 Sc atoms, so it is a rough stand-in for a random alloy.", "The distances are means over each shared site's 16 nearest atoms.", "The formation energy is relative to fcc Ca, hcp Sc (ferromagnetic in r²SCAN, unlike the real metal; the moments lower that metal by about 40 meV per Sc atom), fcc Cu and diamond Si."], "structure": {"cell": {"a": 3.972, "c": 9.908}, "sites": [[{"Ca": 0.75, "Sc": 0.25}, "2a", 0, 0, 0], ["Cu", "4d", 0, 0.5, 0.25], ["Si", "4e", 0, 0, 0.3818]], "relaxed_in": "r²SCAN", "starting_structure": "one between the relaxed CaCu2Si2 and ScCu2Si2, both begun in the structure of CaCu2Si2, which is a measured one from the Crystallography Open Database"}, "values": {"mixing_energy_meV_per_atom": 5.4, "interaction_parameter_eV_per_shared_site": 0.143, "formation_energy_eV_per_atom": -0.451, "density_g_per_cm3": 4.77, "volume_Å3_per_atom": 15.63, "volume_above_vegards_law_percent": -0.1, "mean_nearest_neighbour_distances_Å": {"Ca–Cu": 3.18, "Ca–Si": 3.06, "Sc–Cu": 3.16, "Sc–Si": 3.0}}, "ground_state": {"method": "r²SCAN", "program": "dft", "energy_above_hull_meV_per_atom": 5}, "notes_on_the_results": {"notes": ["The mixing energy takes the end members on the cell's own k-points, and would be 4.9 meV per atom with them on their usual meshes. In our tests on small cells of metals, the k-points left errors of up to 4 meV per atom in the mixing energy.", "The structure is the supercell's average, in CaCu2Si2's symmetry, and the atoms lie up to 0.09 Å from its sites. A learned potential took the relaxation's first steps, and DFT finished it."]}, "run_times": {"this_property": ["r²SCAN single point, 5 runs (5 atoms): from 7 s (128 k-points, spin-polarised) to 10 s (1,125 k-points) on 4 vCPUs (AMD EPYC), summing to 40 s.", "r²SCAN relaxation, 2 runs (5 atoms): 12 s (512 k-points, 6 steps) and 15 s (1,125 k-points, 5 steps) on 4 vCPUs (AMD EPYC).", "r²SCAN single point with band energies (5 atoms, 576 k-points, bands at 284 k-points): 16 s on 4 vCPUs (AMD EPYC).", "The learned potential PET-MAD, first guess at the structure, which DFT may not use (5 atoms): 14 s on 4 vCPUs (AMD EPYC).", "r²SCAN single point, 7 runs (5 atoms): from 5 s (147 k-points, spin-polarised) to 33 s (1,440 k-points) on 4 vCPUs (AMD EPYC), summing to 1.7 min.", "r²SCAN single point (80 atoms, 90 k-points): 4.0 min on 16 vCPUs (AMD EPYC).", "r²SCAN relaxation, 2 runs (5 atoms): 8 s (512 k-points, 6 steps) and 18 s (1,200 k-points, 4 steps) on 4 vCPUs (AMD EPYC).", "r²SCAN relaxation (80 atoms, 48 k-points, 4 steps): 4.1 min on 16 vCPUs (AMD EPYC).", "r²SCAN single point with band energies (5 atoms, 600 k-points, bands at 284 k-points): 14 s on 4 vCPUs (AMD EPYC).", "The learned potential PET-MAD, relaxations of the shaken end members, with the choice of their supercell (80 atoms): 65 s on 4 vCPUs (AMD EPYC).", "icet and the learned potential PET-MAD, search for a special quasirandom structure, and its relaxation to start DFT from (80 atoms): 39 s on 4 vCPUs (AMD EPYC).", "Together these used 2.6 vCPU-hours.", "Its runs, timed or not, include those on its pure end members."]}}